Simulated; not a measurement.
{"formula": "LiAlTe2", "space_group": "I-42d", "property": "point defect", "of": {"defect": "interstitial Li"}, "method": {"name": "r²SCAN+rVV10 supercell at one k-point, searched from several starting structures in PBEsol, corrected for its size, and set against HSE06's band edges", "program": "VASP 6.6.1, with our DFT code for the band edges and the permittivity, and pydefect 0.10.1 for the correction"}, "notes": ["Charges from +1 to −1 were calculated, in a supercell of 48 atoms whose images lie 11.6 Å apart. There, at one mean-value k-point, away from Γ, VASP relaxed seven defect structures with PBEsol, and then, with r²SCAN+rVV10, the best at each charge that the defect held. A relaxation stops, often at its first step in the second functional, once it is predicted to gain under 4 meV more in the first or 8 meV in the second, and that gain is counted. One that runs out of steps may have up to 50 meV left. The size correction (after Kumagai and Oba) uses a static permittivity of 7.4 to 8.0 by axis.", "The remaining notes are on the crystal's structure and ground state.", "The gap in r²SCAN+rVV10 is typically 20 to 30% too narrow, by our tests.", "With spin–orbit coupling a gap in r²SCAN+rVV10 is usually too narrow, so it needn't be nearer the real one than the gap without."], "caution": "Some of these results are doubtful; see the notes after them.", "values": {"host_band_gap_eV": 3.08, "stable_charges": [1], "further_charges_may_be_stable": true, "transition_levels": [], "formation_energy_with_fermi_level_at_valence_band_top_eV": {"+1": -0.82}, "formation_energy_with_fermi_level_in_mid_gap_eV": 0.72, "growth_for_these_energies": {"favours_the_defect": "most", "chemical_potentials_from_elements_at_0_K_eV": {"Li": -1.25}, "in_equilibrium_with": ["elemental Al", "solid Li₂Te from the Materials Project"]}, "opposite_growth": {"chemical_potentials_from_elements_at_0_K_eV": {"Li": -1.99}, "in_equilibrium_with": ["elemental Te", "solid Al₂Te₃ from the Materials Project"], "adds_to_formation_energy_eV": 0.74}}, "structure": {"cell": {"a": 6.35, "c": 11.766}, "sites": [["Li", "4a", 0, 0, 0], ["Al", "4b", 0, 0, 0.5], ["Te", "8d", 0.2669, 0.25, 0.125]], "relaxed_in": "r²SCAN+rVV10", "starting_structure": "a measured one from the Crystallography Open Database"}, "ground_state": {"method": "r²SCAN+rVV10", "program": "our DFT code", "energy_above_hull_meV_per_atom": 0, "magnetic_order": "none"}, "notes_on_the_results": {"notes": ["Aligned by the mean electrostatic potential, HSE06's valence-band top lies 0.28 eV below r²SCAN+rVV10's, and its conduction-band bottom 0.15 eV above r²SCAN+rVV10's, whose gap is 2.66 eV with the supercell's settings. These values leave out spin–orbit coupling, which narrows the ground state's gap by 0.22 eV. Unless it is said below, a deep level stays put while those edges move, so its depth changes by that edge's shift.", "At a charge of +1, it has 4 Te at 2.71 Å, 3 Li at 2.98 to 3.22 Å and 3 Al at 3.17 to 3.26 Å. At a charge of −1, it has 3 Te at 2.68 to 2.78 Å, 2 Li at 3.04 to 3.09 Å and 1 Al at 3.13 Å, and one Al atom has moved 2.0 Å away from it.", "From its element at 0 K, whatever else that would form, it costs 1.25 eV less.", "The following capture's numbers are only for information, and aren't settled, since the energy of one of its two charges isn't. At a charge of −1 the defect can capture a hole from the valence-band top, which frees 2.19 eV. The atoms then move, by 4.6 amu^½ Å in mass-weighted distance, and give 0.47 eV to phonons, so the emission peaks at 1.73 eV. Of that relaxation, 0.07 eV is the correction for the cell's size, mostly for the ions' polarisation beyond it. The motion and its forces are only those within the cell. By the forces that set off that motion, the phonons' mean energy is 26 meV, and so the Huang–Rhys factor is 18. That makes the band 0.26 eV wide at half its height in the cold, and 0.38 eV at 300 K. The two states' parabolas cross 1.6 eV up, which is the classical barrier to capture without light. Any error in HSE06's gap passes into these energies. This capture is at the level (0/−1), 2.19 eV above the valence-band top and 0.89 eV below the conduction-band bottom. That isn't among the levels above, since the state at a charge of 0 misses being stable by 0.33 eV where it comes nearest. In that state, with one unpaired electron and 44% of the atoms' spin on one Al, it has 3 Te at 2.68 to 2.87 Å, 2 Li at 2.98 to 3.04 Å and 2 Al at 3.05 to 3.21 Å, and one Al atom has moved 1.6 Å away from it.", "At a charge of −1 the defect has more electrons than its kind usually holds. The extra electrons may be trapped on the host's atoms beside it, and no run shows whether they would be lower if trapped far away.", "These further numbers aren't settled. At a charge of 0 the search for a trapped electron found one that is bound by 0.46 eV, but only 21% of it lies on its leading atom. The distortion that traps the electron costs 0.62 eV, so that its light would peak at 2.00 eV.", "A charge more negative than 0 would be unusual for this defect, and isn't counted. Whether a charge more negative than +1 is stable isn't known, since that turns on an energy that this method can't give.", "These numbers aren't settled, and are only for information. With the Fermi level at the valence-band top, the formation energy came out at 2.02 eV at a charge of 0 and 4.22 eV at −1. Counted from the valence-band top, the runs put the level (+1/−1) at 2.52 eV.", "With the Fermi level less than 0.82 eV above the valence-band top its energy is below zero, so it would form until it had pushed the Fermi level back.", "Only its likeliest places were calculated, so a lower one may have been missed. At a charge of −1 it has pushed one Al so far that it may have taken that atom's site, and left that atom as the interstitial. The two may then cost less apart. Only the nearest neighbours are listed, so longer bonds may be left out. HSE06 often makes so wide a gap too narrow, by a few tenths of an eV or, in the widest, by over 2 eV, so levels may lie further from one edge or both than is given, and one just inside the true gap may be missed. The edges' error also passes into the formation energies of charged states, and of those with a shallow or localised carrier."], "on_the_method": {"known_error": "This sort of defect wasn't checked systematically, but donors' levels deeper than 0.1 eV were 0.4 eV from measured ones on average, and anion vacancies' 0.6 eV; formation energies were 0.5 eV off for Schottky and Frenkel pairs, nearly all in halides, and a like calculation of neutral oxygen vacancies was 0.8 eV off."}}, "run_times": {"this_property": ["Our DFT code, r²SCAN single point, 2 runs (8 atoms): 8 s (36 k-points) and 10 s (200 k-points) on 4 vCPUs (AMD EPYC).", "Our DFT code, r²SCAN single point with band energies, 2 runs (8 atoms, 36 k-points): 7 s (bands at 10 k-points) and 14 s (bands at 49 k-points) on 4 vCPUs (AMD EPYC).", "Our DFT code, HSE06 single point with band energies (8 atoms, 75 k-points, bands at 4 k-points): 49 s on 16 vCPUs (AMD EPYC).", "Our DFT code, r²SCAN single point with band energies (8 atoms, 75 k-points, bands at 4 k-points): 7 s on 4 vCPUs (AMD EPYC).", "Our DFT code, r²SCAN DFPT Γ-point phonons, permittivity and Born charges with their ground state (8 atoms, 75 k-points, further k-points of its own for the field's response): 36 s on 16 vCPUs (AMD EPYC).", "pydefect, finite-size charge corrections, 17 runs: 2 to 4 s each on 4 vCPUs (AMD EPYC), summing to 46 s.", "Its runs, timed or not, include those on the perfect crystal, and any on an element, but not those behind its hull of competing phases."]}}